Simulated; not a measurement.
{"formula": "DyPdGe", "space_group": "Pmmn", "property": "orbital make-up of the electronic states", "method": {"name": "r²SCAN, with Löwdin's projections of the states", "program": "our DFT code", "known_error": "In our tests on 61 crystals, our DFT code and VASP agreed within 0.05 eV on a centre and 1 point on a share nine times in ten, but another choice of orbitals often changes a share by 10 to 60% of itself, and typically moves a centre by 0.1 eV, or by 0.3 for an early metal's d and 0.7 for a metal's p."}, "notes": ["Our DFT code projects the states on free atoms' orbitals, made orthogonal by Löwdin's method, and our own script averages over energy, so counts and shares are approximate.", "A shell's centre is the mean energy of the middle 80% of its filled states, over all its element's atoms, and its marks are the means around their 10% and 90% points. Its count includes its share of the bonds, so a formally empty shell has one too.", "Energies are from the Fermi level, and states are counted down to −12 eV, or −17 for Dy 5d, Ge 4s and Ge 4p. A shell may have gaps between its marks, so its centre is a mean and needn't be a level. Weight in a distant band can pull a mark far out, and the centre too.", "Densities of states are of both spins, and are converged to about 5%, except beside narrow peaks and in dips. Those at the Fermi level are averaged over about 0.1 eV, so beside a steep edge they take in its tail.", "The rest of the states lies in shells that aren't named, such as most elements' outer s, or in no orbital, as between the atoms. Most metals' empty p shells aren't projected on, so their neighbours' counts and shares take in part of that weight.", "The d shell of Dy is wide enough to take in part of the neighbours' states, so its weight in the filled states and at the Fermi level can be too high.", "The remaining notes are on the crystal's structure and ground state.", "Dy is calculated as trivalent, with its 4f electrons held in the core, so their moment and levels are left out. Its PAW file is pslibrary's, regenerated with an added f projector that was set by agreement with VASP."], "values": {"filled_shells": {"Dy 5d": {"electrons_per_atom": 2.1, "centre_eV": -2.77, "lower_mark_eV": -7.3, "upper_mark_eV": -0.5}, "Pd 4d": {"electrons_per_atom": 9.2, "centre_eV": -3.59, "lower_mark_eV": -4.8, "upper_mark_eV": -2.1}, "Ge 4s": {"electrons_per_atom": 1.3, "centre_eV": -8.97, "lower_mark_eV": -10.3, "upper_mark_eV": -4.2}, "Ge 4p": {"electrons_per_atom": 3.0, "centre_eV": -2.96, "lower_mark_eV": -5.1, "upper_mark_eV": -0.7}}, "states_at_the_fermi_level_per_eV_per_atom": 0.31, "mean_states_per_eV_per_atom_in_ranges_from_the_fermi_level": {"−1.5 to 0 eV": 0.5, "−0.3 to 0 eV": 0.36, "0 to 0.3 eV": 0.26, "0 to 1.5 eV": 0.46}, "shares_at_the_fermi_level_percent": {"Dy 5d": 39, "Ge 4p": 34, "Pd 4d": 19, "Ge 4s": 2, "the rest": 7}, "states_at_the_fermi_level_per_eV_per_atom_of_its_element": {"Dy 5d": 0.36, "Pd 4d": 0.17, "Ge 4s": 0.014, "Ge 4p": 0.31}}, "structure": {"origin_choice": 2, "cell": {"a": 4.388, "b": 13.952, "c": 7.554}, "sites": [["Dy", "2a", 0.25, 0.25, 0.2031], ["Dy", "2b", 0.25, 0.75, 0.2109], ["Dy", "4e", 0.25, 0.0016, 0.2847], ["Pd", "4e", 0.25, 0.1409, 0.5754], ["Pd", "4e", 0.25, 0.5954, 0.9182], ["Ge", "4e", 0.25, 0.1068, 0.9078], ["Ge", "4e", 0.25, 0.6532, 0.5907]], "relaxed_in": "r²SCAN", "starting_structure": "a calculated one from the Materials Project"}, "ground_state": {"method": "r²SCAN", "program": "our DFT code", "energy_above_hull_meV_per_atom": 0, "magnetic_order_without_4f_moments": "none"}, "notes_on_the_results": {"notes": ["Within 1.5 eV of the Fermi level the density of states, per eV and atom and averaged over about 0.1 eV, is highest (0.86) at the lower end of that range. Within 1.5 eV of the Fermi level it is lowest (0.25) at +0.20 eV."]}, "run_times": {"this_property": ["Our DFT code, r²SCAN single point with density of states (24 atoms, 120 k-points, 675-point k-mesh for the density of states): 2.8 min on 16 vCPUs (Intel Xeon)."]}}